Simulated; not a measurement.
{"material": "amorphous SiO₂/largely crystalline HfO₂ with an oxide layer of B, at 3.6×10¹⁴ cations/cm²", "family": "thinner and thicker dipole layers between amorphous silica and largely crystalline hafnia", "design": {"dopant": "B", "codopant": null, "share": 50, "cations": 4}, "added_cations_1e14_per_cm2": {"B": 3.63}, "method": "Learned potentials made this structure. NEP89 quenched the two films, and PET-MAD relaxed them, and then, with every mass set to 25 u, melted the middle of the stack at 5000 K, held it at 3200 K for 4.5 ps, cooled it to 1400 K in 9 ps and then to 100 K, and relaxed it. r²SCAN at 500 eV (PAW, Γ point, dipole correction) then relaxed it for up to 12 steps, towards 0.12 eV/Å. Atoms tagged 0 stayed where the potentials put them, and those tagged 2 moved as one body. The undoped stacks' and crystalline oxides' values were calculated beforehand in the DFT code, with the same PAW files. A threshold shift is the vacuum step of a blank, which is the same stack with a layer of HfO₂, less this stack's. The blank's layer has as many cations as this one. What HSE06 adds to the blank is taken from a blank with eight. No cell was tested for whether bonds still join the silica to the hafnia.", "check_against_measurements": "At this dose the method failed its check. With La, Al and Y, mean shifts from the blank were 0.165 V off, where predicting no shift gives 0.166, though the three came out in the measured order. From the stack with no layer, which wasn't the check's zero, they were 0.05 V off. The measured values were interpolated or scaled from other doses, and the other elements and quantities are unchecked at this one. No measured shift was compared for B.", "limits": "There is no silicon channel, gate metal or fixed charge, and the layer was put at the interface by hand. The potentials have no explicit long-range electrostatics. PET-MAD's energies favour large dipoles more than r²SCAN's do, so it probably exaggerates differences between layers. The slab's free faces can set its gap. The melt's height is fixed by an assumed volume for each oxide, which the added thickness mostly repeats.", "note": "This is one small glass. Its step scatters from glass to glass by 0.6 to 1.2 V, depending on the layer, so only the mean of many is a prediction. A state's shares are as the DFT code divides it among the atoms, and another division would give other shares.", "zero_of_the_shifts": "The blank only adds HfO₂ to HfO₂, which should shift nothing, yet its vacuum step lies 0.21 ± 0.05 V from that of the stack with no layer, for an unknown cause. So the zero of these shifts is unsure by about that much, and those from the blank were mostly more negative than the measured ones. This layer's mean shift is negative from the blank and positive from the stack with no layer, so the calculation doesn't show which way it moves a threshold.", "threshold_shift_of_all_cells_V": {"mean": -0.098, "standard_error": 0.08, "cells": 127, "mean_from_the_stack_with_no_layer": 0.111}, "r2SCAN": {"vacuum_step_hafnia_less_silica_eV": -0.786, "slab_gap_eV": 4.121, "highest_filled_state_shares": {"Si": 0.0, "O": 0.94, "Hf": 0.04, "B": 0.02}, "lowest_empty_state_shares": {"Si": 0.42, "O": 0.56, "Hf": 0.02, "B": 0.0}, "threshold_shift_V": -0.225, "largest_force_left_eV_per_angstrom": 0.099, "dopants": {"B": {"effective_coordination_number": 2.99, "oxygen_bond_angstrom": 1.372, "share_of_its_oxygens_on_Si": 0.2, "share_of_its_oxygens_on_Hf": 0.6}}, "Si_O_Si_bridges": 46, "oxygens_on_one_Si": 3, "O_O_bonds": 0}, "structure_from_the_learned_potentials": {"cell_angstrom": [10.5, 10.5, 28.0], "elements": "Si O Si Si Si O O O O Si O O Si O O O O O Si O O Si O O Si Si O Si O Si O O O O Si O O Si O Si O O O Si Si O Si Si Si O Si O O O Si O O O O O O O O Si O O O O O Si O O Hf O Hf O O O O O O Hf O O O Hf Hf O Hf O O Hf Hf Hf O O Hf O Hf O O Hf Hf Hf O Hf O O O Hf O O Hf Hf Hf O O O O O O Hf O O Hf O O O O O O O O O O Hf O O Hf Hf O O O O B B O O O O O O B B", "tags": "0000100111000100000111001101100111011011100001101100001110011011110010002212121222122121222221112111211221222211221221211221112222211111121111111111111111", "positions_angstrom": [[8.664, 9.329, 6.44], [10.185, 8.838, 6.379], [7.684, 6.596, 6.293], [7.259, 2.282, 8.719], [7.582, 7.569, 11.849], [2.057, 10.131, 6.361], [5.978, 1.662, 7.925], [2.762, 5.167, 11.097], [3.604, 7.464, 11.984], [2.79, 2.373, 9.31], [9.453, 3.037, 5.446], [3.985, 9.291, 7.836], [4.941, 5.082, 6.466], [10.264, 10.414, 9.703], [10.035, 4.465, 7.695], [1.264, 8.725, 8.424], [8.048, 9.364, 7.96], [1.68, 3.224, 8.492], [7.469, 8.053, 8.759], [4.066, 3.358, 14.165], [3.575, 7.239, 9.492], [10.159, 10.404, 13.165], [6.226, 5.941, 5.95], [8.746, 0.332, 5.829], [5.265, 4.375, 9.401], [3.821, 6.341, 10.836], [8.416, 2.32, 7.603], [9.224, 0.834, 10.567], [4.165, 3.195, 9.552], [5.539, 1.998, 6.379], [4.389, 0.881, 6.109], [0.834, 6.297, 12.479], [0.039, 7.964, 10.611], [7.826, 1.265, 9.876], [3.386, 0.126, 7.15], [2.196, 1.959, 10.762], [0.416, 4.977, 10.128], [2.026, 5.938, 6.313], [9.006, 0.009, 11.979], [3.467, 9.06, 11.626], [6.752, 3.692, 9.35], [6.88, 1.986, 5.456], [7.811, 8.13, 5.692], [4.512, 8.522, 9.137], [0.859, 4.606, 8.609], [10.037, 2.195, 10.887], [0.927, 2.203, 11.739], [1.22, 8.806, 6.803], [1.224, 5.038, 11.547], [5.203, 5.478, 10.611], [9.922, 4.499, 6.066], [8.8, 5.603, 5.671], [1.813, 5.718, 7.914], [5.887, 7.891, 8.618], [10.487, 7.622, 12.188], [1.026, 3.68, 12.392], [6.334, 7.272, 12.688], [4.932, 5.23, 8.069], [3.539, 5.602, 5.848], [2.085, 9.482, 10.85], [0.802, 1.018, 12.837], [0.9, 5.006, 5.55], [4.639, 9.391, 10.507], [0.82, 9.185, 9.88], [7.747, 8.084, 10.363], [8.948, 7.185, 12.516], [4.967, 3.49, 6.155], [1.839, 7.519, 6.06], [0.329, 8.911, 13.091], [8.409, 1.913, 6.032], [7.998, 6.759, 7.907], [3.024, 1.074, 8.394], [6.216, 5.29, 21.028], [7.327, 3.54, 20.738], [2.146, 9.047, 16.976], [10.049, 0.038, 20.54], [0.837, 5.308, 18.932], [7.658, 1.791, 22.552], [1.174, 7.112, 16.949], [4.849, 1.788, 22.504], [10.048, 3.533, 20.536], [3.551, 0.037, 22.127], [0.499, 3.656, 16.856], [2.079, 0.037, 20.735], [7.329, 0.042, 20.738], [7.229, 8.932, 16.81], [0.964, 1.787, 21.017], [6.014, 5.245, 18.961], [0.966, 8.787, 21.02], [2.407, 8.788, 22.55], [2.406, 1.79, 22.543], [8.803, 3.538, 22.125], [0.966, 5.286, 21.018], [4.79, 3.666, 18.385], [7.901, 1.728, 14.972], [2.236, 2.172, 15.206], [6.216, 8.792, 21.026], [5.502, 3.467, 16.589], [10.171, 7.041, 18.404], [8.232, 2.929, 17.631], [4.8, 0.04, 20.544], [5.038, 6.999, 18.413], [1.99, 5.123, 17.055], [8.803, 0.04, 22.127], [7.66, 5.289, 22.554], [1.68, 1.873, 17.045], [10.101, 1.788, 22.496], [4.85, 5.289, 22.503], [2.078, 7.037, 20.736], [6.213, 1.791, 21.027], [0.803, 8.918, 18.866], [3.008, 0.459, 17.711], [3.552, 7.037, 22.128], [3.549, 3.537, 22.127], [9.921, 10.385, 18.325], [10.046, 7.036, 20.536], [4.85, 8.787, 22.5], [5.812, 10.264, 16.692], [2.406, 5.287, 22.549], [0.686, 0.003, 16.805], [8.54, 0.207, 16.735], [8.806, 7.038, 22.128], [7.66, 8.794, 22.554], [0.324, 1.766, 18.779], [9.759, 3.812, 18.423], [9.561, 0.083, 14.622], [4.798, 7.038, 20.543], [10.101, 5.286, 22.493], [4.798, 3.538, 20.544], [2.078, 3.539, 20.732], [10.102, 8.783, 22.496], [6.133, 8.802, 18.894], [3.688, 8.52, 18.095], [8.955, 5.595, 17.976], [5.591, 1.799, 18.896], [6.488, 6.571, 14.752], [3.67, 5.614, 18.006], [7.328, 7.041, 20.743], [4.832, 10.465, 18.348], [7.311, 3.332, 15.971], [2.882, 3.264, 17.855], [7.592, 8.268, 15.028], [8.846, 8.584, 18.106], [6.042, 7.154, 16.691], [3.458, 2.209, 14.61], [8.644, 0.709, 15.431], [4.118, 1.017, 14.447], [3.645, 9.841, 12.975], [7.624, 5.032, 15.031], [2.978, 9.499, 15.236], [4.802, 5.607, 14.369], [2.712, 5.001, 15.268], [3.855, 4.665, 14.595], [3.558, 10.275, 14.279]]}, "structure_after_r2SCAN": {"cell_angstrom": [10.5, 10.5, 28.0], "elements": "Si O Si Si Si O O O O Si O O Si O O O O O Si O O Si O O Si Si O Si O Si O O O O Si O O Si O Si O O O Si Si O Si Si Si O Si O O O Si O O O O O O O O Si O O O O O Si O O Hf O Hf O O O O O O Hf O O O Hf Hf O Hf O O Hf Hf Hf O O Hf O Hf O O Hf Hf Hf O Hf O O O Hf O O Hf Hf Hf O O O O O O Hf O O Hf O O O O O O O O O O Hf O O Hf Hf O O O O B B O O O O O O B B", "tags": "0000100111000100000111001101100111011011100001101100001110011011110010002212121222122121222221112111211221222211221221211221112222211111121111111111111111", "positions_angstrom": [[8.664, 9.329, 6.44], [10.185, 8.838, 6.379], [7.684, 6.596, 6.293], [7.259, 2.282, 8.719], [7.584, 7.799, 11.864], [2.057, 10.131, 6.361], [5.978, 1.662, 7.925], [2.739, 5.237, 11.14], [3.609, 7.544, 11.979], [2.795, 2.378, 9.307], [9.453, 3.037, 5.446], [3.985, 9.291, 7.836], [4.941, 5.082, 6.466], [10.276, 10.427, 9.682], [10.035, 4.465, 7.695], [1.264, 8.725, 8.424], [8.048, 9.364, 7.96], [1.68, 3.224, 8.492], [7.469, 8.053, 8.759], [3.921, 3.872, 14.052], [3.572, 7.248, 9.495], [10.103, 10.473, 13.164], [6.226, 5.941, 5.95], [8.746, 0.332, 5.829], [5.26, 4.39, 9.414], [3.817, 6.386, 10.863], [8.416, 2.32, 7.603], [9.225, 0.837, 10.541], [4.159, 3.209, 9.552], [5.539, 1.998, 6.379], [4.389, 0.881, 6.109], [0.764, 6.308, 12.512], [0.067, 8.008, 10.674], [7.822, 1.257, 9.86], [3.386, 0.126, 7.15], [2.191, 1.972, 10.751], [0.422, 4.996, 10.125], [2.026, 5.938, 6.313], [8.986, -0.004, 11.937], [3.492, 9.144, 11.621], [6.745, 3.695, 9.346], [6.88, 1.986, 5.456], [7.811, 8.13, 5.692], [4.512, 8.522, 9.137], [0.859, 4.606, 8.609], [10.024, 2.206, 10.865], [0.916, 2.221, 11.713], [1.22, 8.806, 6.803], [1.2, 5.073, 11.562], [5.187, 5.498, 10.623], [9.922, 4.499, 6.066], [8.8, 5.603, 5.671], [1.813, 5.718, 7.914], [5.887, 7.891, 8.618], [10.455, 7.665, 12.25], [1.014, 3.692, 12.372], [6.294, 7.698, 12.68], [4.932, 5.23, 8.069], [3.539, 5.602, 5.848], [2.103, 9.532, 10.835], [0.797, 1.017, 12.787], [0.9, 5.006, 5.55], [4.653, 9.424, 10.48], [0.834, 9.202, 9.887], [7.791, 8.138, 10.338], [8.895, 7.262, 12.536], [4.967, 3.49, 6.155], [1.839, 7.519, 6.06], [0.243, 8.96, 13.178], [8.409, 1.913, 6.032], [7.998, 6.759, 7.907], [3.024, 1.074, 8.394], [6.051, 5.964, 20.938], [7.163, 4.214, 20.647], [1.992, 9.712, 16.909], [9.884, 0.712, 20.45], [0.709, 5.972, 18.834], [7.493, 2.465, 22.461], [1.038, 7.765, 16.859], [4.684, 2.462, 22.413], [9.883, 4.207, 20.446], [3.387, 0.712, 22.036], [0.384, 4.316, 16.766], [1.914, 0.711, 20.644], [7.164, 0.717, 20.648], [7.085, 9.532, 16.739], [0.799, 2.462, 20.927], [5.87, 5.911, 18.87], [0.801, 9.462, 20.929], [2.242, 9.463, 22.459], [2.242, 2.464, 22.453], [8.639, 4.212, 22.034], [0.801, 5.96, 20.928], [4.693, 4.318, 18.271], [7.986, 2.255, 14.786], [2.11, 2.705, 15.13], [6.052, 9.466, 20.936], [5.43, 4.014, 16.491], [10.026, 7.69, 18.318], [8.155, 3.506, 17.504], [4.635, 0.715, 20.454], [4.871, 7.653, 18.342], [1.864, 5.788, 16.953], [8.638, 0.714, 22.036], [7.495, 5.963, 22.464], [1.563, 2.536, 16.983], [9.936, 2.463, 22.406], [4.685, 5.963, 22.412], [1.913, 7.712, 20.646], [6.048, 2.465, 20.937], [0.654, 9.585, 18.771], [2.88, 1.104, 17.622], [3.387, 7.711, 22.038], [3.385, 4.212, 22.037], [9.771, 11.043, 18.237], [9.882, 7.711, 20.446], [4.685, 9.462, 22.409], [5.686, 10.903, 16.588], [2.242, 5.962, 22.458], [0.535, 0.674, 16.73], [8.417, 0.776, 16.618], [8.641, 7.712, 22.037], [7.495, 9.468, 22.463], [0.203, 2.427, 18.698], [9.633, 4.462, 18.327], [9.437, 0.369, 14.538], [4.634, 7.712, 20.453], [9.937, 5.96, 22.403], [4.634, 4.212, 20.454], [1.914, 4.214, 20.641], [9.937, 9.457, 22.405], [5.99, 9.464, 18.793], [3.54, 9.182, 18.007], [8.808, 6.238, 17.935], [5.478, 2.454, 18.809], [6.422, 7.075, 14.771], [3.552, 6.262, 17.873], [7.163, 7.716, 20.653], [4.71, 11.127, 18.252], [7.231, 3.797, 15.836], [2.771, 3.919, 17.78], [7.501, 8.792, 14.986], [8.699, 9.225, 18.046], [5.886, 7.77, 16.625], [3.251, 2.721, 14.404], [8.6, 1.172, 15.289], [3.772, 1.525, 13.953], [3.67, 9.957, 12.95], [7.594, 5.559, 15.056], [2.757, 10.114, 15.126], [4.775, 6.062, 14.352], [2.632, 5.562, 15.189], [3.772, 5.171, 14.541], [3.36, 10.719, 14.066]]}, "run_times": ["melt and quench of 2 cells with the learned potential PET-MAD, 64 runs (154 atoms): 2,157 to 5,452 s each on 4 vCPUs (AMD EPYC, Intel Xeon).", "r²SCAN relaxation, 128 runs (154 atoms): 102 to 802 s each on 16 vCPUs (AMD EPYC, Intel Xeon).", "HSE06 single point, 4 runs (154 atoms): 323 to 417 s each on 16 vCPUs (AMD EPYC)."]}